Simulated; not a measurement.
{"formula": "AuCrSe2", "space_group": "R-3m", "property": "magnetic ordering temperature, exchange couplings and magnons", "method": {"name": "r²SCAN fit to collinear orders' energies, with a classical Monte Carlo", "program": "The DFT code and UppASD 6.0.2", "known_error": "On insulators in our tests, it came within a quarter of the measured ordering temperature for 8 of 17, and was mostly too high."}, "notes": ["The couplings are from the energies of collinear orders, with the relaxed crystal held. 14 runs were made, in cells of up to 16 atoms. The k-meshes have 60 to 135 points.", "The magnons are from linear spin-wave theory without anisotropy.", "The Curie–Weiss temperature is much rougher than an ordering temperature, and can have the wrong sign where couplings compete.", "A coupling's neighbours are the number of such pairs that an atom of its first site has, on average.", "With the same couplings, quantum spins S would have mean-field and Curie–Weiss temperatures (S + 1)/S times as large as these classical ones.", "For Cr, Mn, Fe and Ni, r²SCAN's couplings are about 1.2 to 2.2 times too strong (judging by Alaei et al., arXiv:2504.15764). Classical spins order too low, which partly hides that in the temperature.", "The values leave out spin–orbit coupling.", "The remaining notes are on the crystal's structure and ground state.", "With spin–orbit coupling a gap in r²SCAN is usually too narrow, so it needn't be nearer the real one than the gap without.", "r²SCAN can choose the wrong magnetic order, or give one to a crystal that really has none."], "caution": "The crystal's structure or ground state is in some doubt; see the notes after the results.", "values": {"neel_temperature_K": 107, "mean_field_temperature_K": 194, "curie_weiss_temperature_K": 168, "model_keeps_the_order": true, "magnon_bandwidth_meV": 52, "fastest_magnon_speed_km_per_s": 2.5, "mean_spins_with_what_they_induce_μB": {"Cr": 3.0}, "chief_couplings": [{"pair": "Cr–Cr", "distance_Å": 3.73, "neighbours": 6, "spins": "parallel", "J_meV": 9.4}, {"pair": "Cr–Cr", "distance_Å": 7.45, "neighbours": 6, "spins": "parallel", "J_meV": -1.6}, {"pair": "Cr–Cr", "distance_Å": 7.78, "neighbours": 6, "spins": "opposed", "J_meV": -0.6}]}, "structure": {"cell": {"a": 3.727, "c": 22.434}, "sites": [["Au", "3a", 0, 0, 0], ["Cr", "3b", 0, 0, 0.5], ["Se", "6c", 0, 0, 0.1076]], "relaxed_in": "r²SCAN", "starting_structure": "a calculated one from the Alexandria database"}, "ground_state": {"method": "r²SCAN", "program": "dft", "energy_above_hull_meV_per_atom": 0, "magnetic_order": "antiferromagnetic"}, "notes_on_the_results": {"notes": ["They are fitted to E = −Σ J e·e over pairs of unit vectors, so a positive J favours parallel spins. There are 4 couplings, out to 7.8 Å, which take in those of longer bonds. Of the couplings, 1 is too small to tell from none, and taken as none. The fit misses the energies by 0.08 meV per spin, where those energies span 40 meV per spin.", "All of one atom's couplings add up to: Cr +50.2 meV. In such a sum each counts as positive where it favours this order. In the model, parallel spins lie 3.3 meV per spin above this order, with the structure held.", "In the model this order is stable against every small turn, so no spiral, canting or other order lies lower.", "The remaining notes are on the crystal's structure and ground state.", "Without a U, the gap in r²SCAN of a compound with moments on an open d shell can be several times too narrow."]}, "run_times": {"this_property": ["r²SCAN single point, 6 runs (8 atoms, spin-polarised): from 15 s (128 k-points) to 24 s (135 k-points) on 4 vCPUs (AMD EPYC), summing to 1.9 min.", "r²SCAN single point, 8 runs (16 atoms, 60 k-points, spin-polarised): 9 to 17 s each on 16 vCPUs (AMD EPYC), summing to 1.8 min.", "UppASD, classical Heisenberg Monte Carlo temperature scan with the model's ground state and spin waves (2 spins and 18 couplings per cell, supercells of some thousands of spins): 19 s on 16 vCPUs (AMD EPYC).", "Together these used 42 vCPU-minutes."]}}